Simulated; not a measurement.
{"formula": "Rb2BaAs2O6", "space_group": "C2/m", "property": "relaxed structure and formation energy", "method": {"name": "r²SCAN", "program": "dft", "known_error": "On oxides and halides in our tests, it missed measured formation enthalpies by 0.07 eV per atom and volumes by 1% on average. Its competing phases and elements may have used any of our builds. Put on one zero, their energies agreed within 0.13 meV per atom in nine of ten, but about one magnetic run in fifty ended in another state."}, "notes": ["A learned potential took the relaxation's first steps, and DFT finished it. No distortion of lower symmetry was looked for, except any that an order of spins or orbitals brings, so the crystal may be unstable against one.", "The hull is built from a list of measured and predicted phases of these elements, in the same method. Most of those were relaxed by a learned potential and then loosely by DFT, which in a few left the potential's cell as it was.", "A label such as O1 counts that element's sites, in the structure's order.", "The formation energy is relative to bcc Rb, bcc Ba, black As (not its usual form) and O₂ molecules.", "Our list of phases has no other structure of this formula, so none was compared.", "The gap in r²SCAN is typically 20 to 30% too narrow, by our tests."], "values": {"formation_energy_eV_per_atom": -1.981, "energy_above_hull_meV_per_atom": 77, "cohesive_energy_eV_per_atom": 4.37, "band_gap_eV": 4.28, "gap_is_direct": false, "least_direct_gap_eV": 4.3, "density_g_per_cm3": 4.23, "volume_Å3_per_atom": 19.8, "magnetic_order": "none", "dimensions_of_bonding": 3, "is_polar": false, "nearest_neighbours_Å": {"As–O": 1.68, "Ba–O": 2.64, "Rb–O": 3.01}, "neighbours": {"Rb": "9 O at 3.01 to 3.36 Å", "Ba": "6 O (4 at 2.64 and 2 at 2.65 Å) [BaO₆ octahedron, angles 84 to 96°]", "As": "3 O (1 at 1.68 and 2 at 1.69 Å) and 1 As at 2.44 Å", "O1": "1 As at 1.68 Å, 1 Ba at 2.65 Å and 3 Rb (1 at 3.09 and 2 at 3.36 Å)", "O2": "1 As at 1.69 Å, 1 Ba at 2.64 Å and 3 Rb (1 at 3.01, 1 at 3.09 and 1 at 3.33 Å)"}, "shortest_distances_of_other_pairs_Å": {"Rb–As": 3.6, "Rb–Rb": 3.84}, "lowest_mixture_of_other_formulas": [{"formula": "RbBaAsO4", "space_group": "Pnma", "share_of_atoms": 0.636, "formation_energy_eV_per_atom": -2.296, "structure_is_by_analogy": true}, {"formula": "RbAsO2", "space_group": "Pbcm", "share_of_atoms": 0.364, "formation_energy_eV_per_atom": -1.642, "structure_is_from": "the Materials Project"}], "energy_above_that_mixture_meV_per_atom": 77}, "structure": {"cell": {"a": 10.965, "b": 6.332, "c": 7.517, "beta": 123.44}, "sites": [["Rb", "4i", 0.2086, 0, 0.6921], ["Ba", "2a", 0, 0, 0], ["As", "4i", 0.4666, 0, 0.3163], ["O", "4i", 0.2831, 0, 0.1528], ["O", "8j", 0.0415, 0.2791, 0.2893]], "relaxed_in": "r²SCAN", "before_relaxation": {"source": "a calculated one from the Alexandria database", "space_group": "C2/m", "cell": {"a": 11.125, "b": 6.442, "c": 7.63, "beta": 122.97}, "sites": [["Rb", "4i", 0.2098, 0, 0.6891], ["Ba", "2a", 0, 0, 0], ["As", "4i", 0.4653, 0, 0.3147], ["O", "4i", 0.282, 0, 0.1537], ["O", "8j", 0.0405, 0.2787, 0.287]]}}, "notes_on_the_results": {"notes": ["Through its 6 O, Ba shares corners with 6 As. Through its 3 O, As shares corners with 3 Ba. That count leaves out Rb.", "No moments survive from a start with parallel spins.", "The band gap is indirect, from the zone-boundary point k = (0, 0, 0.5) to the zone-boundary point k = (1, 0, −0.5). The least direct gap lies at the zone-boundary point k = (1, 0, −0.5). Here k is in the reciprocal axes of the conventional cell."]}, "run_times": {"relaxation_and_ground_state": ["The learned potential PET-MAD, first guess at the structure, which DFT may not use (11 atoms): 21 s on 4 vCPUs (AMD EPYC).", "r²SCAN single point, 2 runs (11 atoms): 11 s (45 k-points, spin-polarised) and 11 s (160 k-points) on 4 vCPUs (Intel Xeon).", "r²SCAN relaxation (11 atoms, 45 k-points, 6 steps): 16 s on 4 vCPUs (Intel Xeon).", "r²SCAN single point with band energies (11 atoms, 45 k-points, bands at 99 k-points): 5 s on 16 vCPUs (AMD EPYC).", "r²SCAN single point with band energies (11 atoms, 45 k-points, bands at 41 k-points): 13 s on 4 vCPUs (Intel Xeon).", "Together these used 6.1 vCPU-minutes."]}}